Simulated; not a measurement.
{"formula": "Ba8Ag2Ge", "space_group": "Cm", "property": "orbital make-up of the electronic states", "method": {"name": "r²SCAN, with Löwdin's projections of the states", "program": "our DFT code", "known_error": "In our tests on 61 crystals, our DFT code and VASP agreed within 0.05 eV on a centre and 1 point on a share nine times in ten, but another choice of orbitals often changes a share by 10 to 60% of itself, and typically moves a centre by 0.1 eV, or by 0.3 for an early metal's d and 0.7 for a metal's p."}, "notes": ["Our DFT code projects the states on free atoms' orbitals, made orthogonal by Löwdin's method, and our own script averages over energy, so counts and shares are approximate.", "A shell's centre is the mean energy of the middle 80% of its filled states, over all its element's atoms, and its marks are the means around their 10% and 90% points. Its count includes its share of the bonds, so a formally empty shell has one too.", "Energies are from the Fermi level, and states are counted down to −12 eV, or −17 for Ba 5p, Ge 4s and Ge 4p. A shell may have gaps between its marks, so its centre is a mean and needn't be a level. Weight in a distant band can pull a mark far out, and the centre too.", "Densities of states are of both spins, and are converged to about 5%, except beside narrow peaks and in dips. Those at the Fermi level are averaged over about 0.1 eV, so beside a steep edge they take in its tail.", "The rest of the states lies in shells that aren't named, such as most elements' outer s, or in no orbital, as between the atoms. Most metals' empty p shells aren't projected on, so their neighbours' counts and shares take in part of that weight.", "The empty d shell of Ba is projected on for the shares, and not for the counts.", "The d shell of Ba is wide enough to take in part of the neighbours' states, so its weight at the Fermi level can be too high.", "These states are calculated without spin–orbit coupling, which would split Ba 5p.", "The remaining notes are on the crystal's structure and ground state.", "r²SCAN can give a metal moments that are too large, or that the real one lacks, and can choose the wrong order."], "caution": "The crystal's structure or ground state is in some doubt; see the notes after the results.", "values": {"filled_shells": {"Ba 5p": {"electrons_per_atom": 6.0, "centre_eV": -14.59, "lower_mark_eV": -14.9, "upper_mark_eV": -14.3}, "Ag 4d": {"electrons_per_atom": 9.9, "centre_eV": -4.86, "lower_mark_eV": -5.0, "upper_mark_eV": -4.8}, "Ge 4s": {"electrons_per_atom": 1.8, "centre_eV": -7.41, "lower_mark_eV": -7.5, "upper_mark_eV": -6.3}, "Ge 4p": {"electrons_per_atom": 4.4, "centre_eV": -1.19, "lower_mark_eV": -2.2, "upper_mark_eV": -0.4}}, "states_at_the_fermi_level_per_eV_per_atom": 0.72, "mean_states_per_eV_per_atom_in_ranges_from_the_fermi_level": {"−1.5 to 0 eV": 0.83, "−0.3 to 0 eV": 0.91, "0 to 0.3 eV": 0.95, "0 to 1.5 eV": 1.37}, "shares_at_the_fermi_level_percent": {"Ba 5d": 74, "Ge 4p": 4, "the rest": 21}, "states_at_the_fermi_level_per_eV_per_atom_of_its_element": {"Ba 5d": 0.73, "Ag 4d": 0.017, "Ge 4s": 0.014, "Ge 4p": 0.35}}, "structure": {"cell": {"a": 10.02, "b": 14.63, "c": 7.839, "beta": 109.59}, "sites": [["Ba", "2a", 0, 0, 0], ["Ba", "2a", 0.305, 0, 0.613], ["Ba", "4b", 0.1436, 0.309, 0.7898], ["Ba", "4b", 0.3594, 0.369, 0.3922], ["Ba", "4b", 0.4432, 0.1342, 0.167], ["Ag", "4b", 0.1597, 0.1798, 0.3097], ["Ge", "2a", 0.6609, 0, 0.0361]], "relaxed_in": "r²SCAN", "starting_structure": "a calculated one from the Alexandria database"}, "ground_state": {"method": "r²SCAN", "program": "our DFT code", "energy_above_hull_meV_per_atom": 78, "magnetic_order": "ferromagnetic", "kind_of_order_is_decided_in_this_method": false}, "notes_on_the_results": {"notes": ["Within 1.5 eV of the Fermi level the density of states, per eV and atom and averaged over about 0.1 eV, is highest (1.83) at +1.05 eV. Within 1.5 eV of the Fermi level it is lowest (0.39) at −0.85 eV.", "The remaining notes are on the crystal's structure and ground state.", "The magnetic order is undecided, since a rougher run with opposed spins, which are slight within the atomic spheres, ended near or below parallel spins and wasn't followed up."]}, "run_times": {"this_property": ["Our DFT code, r²SCAN single point with density of states, 2 runs (11 atoms, 5×5×5 k-mesh, 9×9×9 k-mesh for the density of states, spin-polarised): 11 to 13 min each on 16 vCPUs (AMD EPYC).", "Our DFT code, r²SCAN single point with density of states, 2 runs (11 atoms, 392 k-points, 9×9×9 k-mesh for the density of states, spin-polarised): 14 to 19 min each on 32 vCPUs.", "Our DFT code, r²SCAN single point with density of states, with its SCF unconverged, 2 runs (11 atoms, 392 k-points, 9×9×9 k-mesh for the density of states, spin-polarised): 15 to 20 min each on 16 vCPUs (Intel Xeon).", "Together these used 33 vCPU-hours.", "Of these, the runs added for the analysis of the shells (methods run: r²SCAN) used 16 vCPU-hours.", "Of these, the runs added for the analysis of the Fermi level (methods run: r²SCAN) used 18 vCPU-hours.", "A calculation may also rest on runs that weren't added for it."]}}